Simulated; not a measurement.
{"formula": "Cr3GeC", "space_group": "Cmcm", "property": "surface energy and work function", "of": {"face": "(0 0 1)", "terminations": ["CrGe, with Cr at 1.60 Å beneath it as cut", "Cr, with C at 0.37 Å beneath it as cut"]}, "method": {"name": "r²SCAN on a slab", "program": "dft", "known_error": "In our r²SCAN tests on four faces of Fe and Ni, work functions were 0.25 to 1.0 eV too low, and Fe's mean surface energy matched measurement; other magnets' are untested."}, "notes": ["The slab was started in the crystal's magnetic order, and no other was tried at the face.", "The surface stress is rough: in our test on one face of a metal, it went from 0.8 to 1.9 N/m with the mesh and the thickness.", "The moments are sizes, for each element's outermost atoms, however deep those lie. Each is within a sphere whose radius is about 0.4 of its atom's shortest bond, so a change in that bond at the face changes the value by that alone.", "The cut breaks 26.7 Cr–Cr (2.71 to 2.92 Å), 20.0 Cr–Ge (2.57 to 2.61 Å) and 6.7 Cr–C (2.00 Å) bonds per nm², for the two new faces together.", "The slab's two sides differ, so its energy and stress are their means, and any pair of numbers is in the order of the terminations.", "The slab is bare and stoichiometric. A learned potential (PET-OMat) chose its cut and starting positions, from which r²SCAN relaxed it, with its middle held. A reconstruction may have been missed, and no other thickness was tried.", "The remaining notes are on the crystal's structure and ground state.", "r²SCAN can give a metal moments that are too large, or that the real one lacks, and can choose the wrong order."], "structure": {"cell": {"a": 2.879, "b": 10.41, "c": 7.877}, "sites": [["Cr", "4c", 0, 0.0318, 0.25], ["Cr", "8f", 0, 0.3734, 0.0465], ["Ge", "4c", 0, 0.739, 0.25], ["C", "4a", 0, 0, 0]], "relaxed_in": "r²SCAN", "starting_structure": "a calculated one from the Materials Project", "slab": {"atoms": 40, "thickness_A": 15.8, "surface_cell": {"a": 2.88, "b": 10.41, "gamma": 90.0}}}, "values": {"mean_surface_energy_J_per_m2": 1.83, "work_function_eV": [4.35, 4.44], "mean_tensile_surface_stress_averaged_over_directions_N_per_m": 2.4, "outer_atoms_move_out_from_slab_middle_A": [{"Cr": 0.08, "Ge": 0.08}, {"Cr": -0.11}], "moment_within_spheres_of_topmost_atoms_μB": [{"Cr": 2.95}, {"Cr": 2.4}], "their_moment_within_spheres_in_the_crystal_μB": [{"Cr": 1.99}, {"Cr": 1.7}]}, "ground_state": {"method": "r²SCAN", "program": "dft", "energy_above_hull_meV_per_atom": 0, "magnetic_order": "antiferromagnetic"}, "run_times": {"this_property": ["The learned potential PET-OMat, first guess at the structure, which DFT may not use (20 atoms): 10 s on 4 vCPUs (Intel Xeon).", "The learned potential PET-OMat, screening and relaxations of candidate slabs, 4 runs: from 60 s (at most 96 atoms, 1 face) to 2.8 min (at most 116 atoms, 6 faces) on 16 vCPUs, summing to 7.5 min.", "r²SCAN relaxation in a fixed cell, 3 runs (spin-polarised, cell with vacuum): from 48 s (20 atoms, 65 k-points, 7 steps) to 3.0 min (100 atoms, 15 k-points, 8 steps) on 16 vCPUs (AMD EPYC), summing to 6.4 min.", "r²SCAN single point, 6 runs (spin-polarised): from 45 s (20 atoms, 133 k-points, cell with vacuum) to 4.8 min (100 atoms, 28 k-points, cell with vacuum) on 16 vCPUs (AMD EPYC), summing to 12 min.", "Together these used 6.9 vCPU-hours.", "These runs were for 3 cuts of its faces together."]}}